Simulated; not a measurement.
{"formula": "Co3Ni2", "space_group": "P4/mmm", "property": "magnetic moments under pressure", "method": {"name": "r²SCAN, from cells of slightly less and more volume with the shape and atoms relaxed, at 0 K", "program": "dft", "known_error": "In our tests of r²SCAN on three strongly magnetic metals, the net moment's fall with pressure was within 12% of the measured one in two of them, but three times too small in YFe₂, and in 29 crystals whose d ln m/d ln V was 1 or more, another meta-GGA found no magnetic order in half, and typically differed by a factor of two in the rest."}, "notes": ["The remaining notes are on the crystal's structure and ground state.", "r²SCAN puts the magnetic metals Cr, Fe and Co too low in energy beside many of their compounds, so one that has been made can seem unstable, most of all where that element is among its competing phases.", "r²SCAN can give a metal moments that are too large, or that the real one lacks, and can choose the wrong order."], "structure": {"cell": {"a": 2.445, "c": 17.845}, "sites": [["Co", "1a", 0, 0, 0], ["Co", "1d", 0.5, 0.5, 0.5], ["Co", "2g", 0, 0, 0.2006], ["Co", "2g", 0, 0, 0.401], ["Ni", "2h", 0.5, 0.5, 0.1004], ["Ni", "2h", 0.5, 0.5, 0.3008]], "relaxed_in": "r²SCAN", "starting_structure": "a guess, made by putting other elements into another crystal's structure, and relaxing or resizing it with learned potentials"}, "values": {"log_moment_slope_with_log_volume": 0.49, "hydrostatic_bulk_modulus_GPa": 217}, "ground_state": {"method": "r²SCAN", "program": "dft", "energy_above_hull_meV_per_atom": 20, "magnetic_order": "ferromagnetic"}, "notes_on_the_results": {"notes": ["With 2% less and more volume (steps of 0.02 in ln V), and the shape and atoms relaxed, in the same magnetic order, the pressure changes by +4.54 and −4.13 GPa, which is a bulk modulus of 217 GPa. Each 1% of volume changes a by 0.33% and c by 0.35%.", "The integral of the spin density's size, which is 1.64 μB per atom, changes by −0.98% when squeezed and by +0.96% when stretched, so d ln m/d ln V is 0.49. The net moment changes by −0.059 and +0.057 μB per formula unit."]}, "run_times": {"this_property": ["r²SCAN relaxation in a fixed cell, 5 runs (10 atoms, 784 k-points, spin-polarised): from 14 s (1 step) to 37 s (3 steps) on 16 vCPUs (AMD EPYC), summing to 2.2 min."]}}